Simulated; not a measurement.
{"formula": "Ca2Sb2O2Se3", "space_group": "C2/m", "property": "electronic permittivity and Born charges", "method": {"name": "HSE06 perturbation theory, with the ions held, on the structure from r²SCAN", "program": "dft", "known_error": "In our tests of HSE06 on 19 crystals without moments, the electronic permittivity was typically 2% from the measured one, and at worst 35% too low."}, "notes": ["The structure's stability wasn't tested in HSE06.", "The values leave out spin–orbit coupling."], "caution": "Some of these results are doubtful; see the notes after them.", "structure": {"cell": {"a": 12.988, "b": 3.924, "c": 9.194, "beta": 122.1}, "sites": [["Ca", "4i", 0.1129, 0, 0.4014], ["Sb", "4i", 0.305, 0, 0.8567], ["O", "4i", 0.3133, 0, 0.648], ["Se", "2a", 0, 0, 0], ["Se", "4i", 0.3758, 0, 0.3034]], "relaxed_in": "r²SCAN", "starting_structure": "a calculated one, made by putting other elements into a structure from the Materials Project or the Crystallography Open Database and relaxing it with the learned potential PET-OMat"}, "values": {"electronic_permittivity": null, "refractive_index": null, "principal_refractive_indices": null, "birefringence": null, "reflectance_below_the_gap": null, "electronic_polarisability_Å3_per_formula_unit": null, "electronic_permittivity_tensor": null, "born_charges_e": null}, "ground_state": {"method": "r²SCAN", "program": "dft", "energy_above_hull_meV_per_atom": 4, "magnetic_order": "none"}, "notes_on_the_results": {"notes": ["Those differ slightly, which adds to the error of any difference between the runs, and can by itself fail a check.", "The numbers that follow are only as calculated, and are too unsure to count as results. The response to a field didn't converge with the k-points of our usual mesh, and no finer one was run.", "Electronic permittivity ε∞, with the ions held: 13.45 along b, and from 4.76 to 12.33 in the plane of a and c, with a mean of 10.18. Well below the gap and above the vibrations, the mean gives a refractive index of 3.190, and the birefringence is 1.486.", "Born charges in e, as means over directions: Ca +3.00 (principal values +2.51, +2.87 and +3.63), Sb +5.15 (principal values +2.25, +5.30 and +7.89), O −2.49 (principal values −3.20, −2.35 and −1.92), Se1 −4.00 (principal values −5.42, −5.38 and −1.20), Se2 −3.66 (principal values −5.70, −3.99 and −1.29).", "Where the gap without exact exchange is narrow or closed, as it is here, HSE06's electronic permittivity can be far off.", "The remaining notes are on the crystal's structure and ground state.", "In r²SCAN, a gap as narrow as this crystal's is often half the real one, or less."]}, "run_times": {"this_property": ["HSE06 single point (9 atoms, 48 k-points): 15 s on 16 vCPUs (AMD EPYC).", "HSE06 DFPT permittivity and Born charges with their ground state (9 atoms, 48 k-points): 21 min on 16 vCPUs (AMD EPYC).", "r²SCAN DFPT permittivity and Born charges with their ground state (9 atoms, 48 k-points): 63 s on 16 vCPUs (AMD EPYC).", "r²SCAN DFPT permittivity and Born charges with their ground state (9 atoms, 120 k-points, further k-points of its own for the field's response): 66 s on 16 vCPUs (AMD EPYC).", "Together these used 6.3 vCPU-hours."]}}